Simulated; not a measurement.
{"formula": "InGa3N4", "space_group": "P3m1", "property": "point defect", "of": {"defect": "N vacancy", "site": ["N", "1b", "1/3", "2/3", 0.9181]}, "method": {"name": "DD-RSH-CAM supercell at one k-point, with the atoms held where r²SCAN left them after a search in PBEsol, and corrected for its size", "program": "VASP 6.6.1, with our DFT code for the band gap and the permittivities, and pydefect 0.10.1 for the correction", "known_error": "Seven anion vacancies' levels were 0.2 eV from measured ones on average."}, "notes": ["A shallow level's depth isn't the hybrid's own, since the model takes its mass and permittivity from the study in r²SCAN."], "caution": "Some of these results are doubtful; see the notes after them.", "values": {"host_band_gap_eV": 2.09, "stable_charges": [1, 0], "further_charges_may_be_stable": true, "transition_levels": [{"charges": "+1/0", "above_valence_band_eV": 2.07, "below_conduction_band_eV": 0.02, "kind": "shallow donor"}]}, "structure": {"cell": {"a": 3.267, "c": 10.718}, "sites": [["In", "1a", 0, 0, 0], ["Ga", "1a", 0, 0, 0.4997], ["Ga", "1b", "1/3", "2/3", 0.2605], ["Ga", "1b", "1/3", "2/3", 0.7387], ["N", "1a", 0, 0, 0.2031], ["N", "1a", 0, 0, 0.6814], ["N", "1b", "1/3", "2/3", 0.4422], ["N", "1b", "1/3", "2/3", 0.9181]], "relaxed_in": "r²SCAN", "starting_structure": "a calculated one from the Alexandria database"}, "ground_state": {"method": "r²SCAN", "program": "our DFT code", "energy_above_hull_meV_per_atom": 64, "magnetic_order": "none"}, "notes_on_the_results": {"notes": ["Charges from +3 to +1 were calculated, in a supercell of 72 atoms whose images lie 9.8 Å apart. There, at one mean-value k-point, away from Γ, VASP relaxed seven defect structures with PBEsol, and then, with r²SCAN, the best at each charge that the defect held. A relaxation stops, often at its first step in the second functional, once it is predicted to gain under 4 meV more in the first or 8 meV in the second, and that gain is counted. One that runs out of steps may have up to 50 meV left. The size correction (after Kumagai and Oba) uses a static permittivity of 10.8 to 11.2 by axis. Of three sites it is on the one that is lowest at a charge of +3, by 1.74 and 1.74 eV in PBEsol. Its other charges were started only there, and on another site its levels may differ. Of the four sites that N has, only three were calculated.", "VASP then ran DD-RSH-CAM on one of the defect's structures and on the perfect cell, with the atoms held. Those are the states that were stable in r²SCAN or might become so, and the hybrid hasn't tested any other charge. The valence-band top is the perfect cell's highest level, moved by r²SCAN's step from its k-point to the true top, and the gap of 2.1 eV is DD-RSH-CAM's by our DFT code. DD-RSH-CAM's share of exact exchange falls from 100% at short range to 16% at long range, which is the inverse of the crystal's electronic permittivity, and is half way between at 0.3 Å.", "As the Fermi level rises through the gap, the defect's charge goes from +1 to 0. (+1/0) is shallow: no supercell had that charge, and a hydrogen-like model with a calculated band mass of 0.15 free-electron masses binds it by roughly 0.017 eV. No negative state was found to be stable in the gap.", "Counting from the valence-band top, the study from r²SCAN's energies, in HSE06's gap of 1.9 eV, has (+1/0) shallow, about 0.017 eV from the conduction-band bottom by a hydrogen-like model.", "At a charge of +1, its nearest Ga (at first 1.92 Å away) moves about 0.4 Å outwards, and its 3 nearest In (at first 2.08 Å away) move about 0.15 Å inwards.", "No run was made at a charge of 0, so a deeper state there isn't ruled out. No run was made at a negative charge, since the search stops where PBEsol shows no level of the defect's own for more electrons, so such a state isn't ruled out.", "The remaining notes are on the crystal's structure and ground state.", "At its size, the gap in r²SCAN is typically 20 to 40% too narrow, by our tests, and can be under half the real one."]}, "run_times": {"this_property": ["Our DFT code, r²SCAN DFPT permittivity and Born charges with their ground state (8 atoms, 225 k-points, 972-point k-mesh for the density and further k-points of its own for the field's response): 67 s on 16 vCPUs (AMD EPYC).", "Our DFT code, RPA@r²SCAN dielectric matrix at one q-point with its ground state (8 atoms, 9 k-points, 889 empty bands, 150 eV screening cutoff): 14 s on 4 vCPUs (AMD EPYC).", "Our DFT code, DD-RSH-CAM single point (8 atoms, 192 k-points): 38 s on 16 vCPUs (AMD EPYC).", "Our DFT code, r²SCAN single point (8 atoms, 144 k-points): 4 s on 4 vCPUs (AMD EPYC).", "Our DFT code, HSE06 single point (8 atoms, 192 k-points): 21 s on 16 vCPUs (AMD EPYC).", "Our DFT code, r²SCAN single point with band energies (8 atoms, 225 k-points, bands at 4 k-points): 5 s on 4 vCPUs (AMD EPYC).", "Our DFT code, r²SCAN DFPT Γ-point phonons, permittivity and Born charges with their ground state (8 atoms, 225 k-points, 972-point k-mesh for the density and further k-points of its own for the field's response): 68 s on 16 vCPUs (AMD EPYC).", "pydefect, finite-size charge corrections, 12 runs: 2 to 4 s each on 4 vCPUs, summing to 32 s.", "Its runs, timed or not, include those on the perfect crystal, and the semilocal search for the defect's structures."]}}